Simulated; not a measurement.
{"material": "amorphous In₀.₇B₀.₃O₁.₀₉N₀.₂₇ on 4H-SiC", "family": "amorphous insulators on GaN and silicon carbide", "design": {"channel": "4H-SiC", "host": "In", "guest": "B", "share": 0.3, "nitrogen": 0.2}, "what": "one cell of amorphous In₀.₇B₀.₃O₁.₀₉N₀.₂₇", "formula": "In37B16N15O57", "method": "Quenched from the melt with the learned potential PET-MAD, which also gave the vibrations, and relaxed with its cell in r²SCAN (our DFT code). The gap with vibrations is from one snapshot, so its difference from the gap at rest is noisy. A gap is at Γ. It passes over one filled level for every 20 anions, and up to as many empty ones that are spread over fewer than ten atoms. The optical permittivity is from r²SCAN in VASP.", "check_against_measurements": {"summary": "Barriers for holes were compared with 18 photoemission values from three groups, mostly of simple oxides on GaN. A change of insulator within one group's values was 0.63 eV off, against 1.03 eV for predicting no change, but among the metal oxides alone it was hardly better than predicting no change. Barriers for electrons failed the same check (1.6 eV off, no better than no change), and oxynitrides, the interface's own dipole and the other properties are unchecked.", "properties": {"barrier for holes": {"bar": "missed, with an error in a change of 0.63 eV, where 0.5 was allowed and predicting no change gives 1.03", "least_change_taken_as_resolved": "0.65 eV"}}, "failed": {"barrier for electrons": "an error in a change of 1.63 eV, against a bar of 0.50 and 1.60 for predicting no change"}}, "caveats": ["By our own rule, a cell is partly crystallised if its cations' strongest Bragg peak is over half a perfect crystal's. Glassy ones have 0.15 to 0.4 of it, and some lie between.", "The hybrid's gaps of these glasses can miss those of real films by about 2 eV either way. Silica's is 9.9 eV against a measured 8.9 (Afanas'ev and Stesmans, 2000), and MgO's barriers on GaN are 2.3 eV for holes and 0.1 for electrons, against a measured 1.2 and 2.8 (Supardan and colleagues, 2019)."], "caution": "Some of these results are doubtful; see the notes after them.", "quench_ps": 14.4, "partly_crystallised": false, "density_g_cm3": 5.588, "optical_permittivity_zz": 11.879, "gap_ev": {"r2scan": 2.853, "hse06": 3.639, "dielectric_dependent_pbe0": 3.114, "dielectric_dependent_pbe0_with_vibrations": 2.933}, "cations": {"B": {"anions_around": 3.188, "median_bond_angstrom": 1.393}, "In": {"anions_around": 4.892, "median_bond_angstrom": 2.166}}, "largest_force_left_ev_angstrom": 0.045, "structure_from_learned_potential": {"lattice_angstrom": [[11.878, 0.0, 0.0], [0.0, 11.878, 0.0], [0.0, 0.0, 11.878]], "sites_fractional": [["B", 0.3808, 0.7701, 0.7856], ["O", 0.7244, 0.278, 0.3722], ["O", 0.8213, 0.4219, 0.0942], ["O", 0.9787, 0.2535, 0.6927], ["In", 0.0661, 0.5371, 0.0216], ["N", 0.6786, 0.7521, 0.4815], ["O", 0.1286, 0.3798, 0.0685], ["B", 0.4432, 0.4019, 0.8091], ["In", 0.1615, 0.2848, 0.66], ["In", 0.7352, 0.6139, 0.3947], ["In", 0.6581, 0.3062, 0.6882], ["O", 0.3606, 0.09, 0.1236], ["O", 0.8677, 0.9057, 0.5755], ["B", 0.598, 0.0978, 0.5702], ["N", 0.3058, 0.104, 0.8095], ["In", 0.5663, 0.3782, 0.3945], ["O", 0.1783, 0.1511, 0.1075], ["N", 0.9279, 0.6252, 0.4239], ["O", 0.376, 0.4285, 0.3849], ["O", 0.2452, 0.9653, 0.3088], ["N", 0.3753, 0.5595, 0.1449], ["In", 0.8339, 0.1125, 0.9766], ["O", 0.2048, 0.6549, 0.3557], ["In", 0.2134, 0.9754, 0.1267], ["O", 0.9933, 0.4395, 0.5039], ["In", 0.6928, 0.8646, 0.1558], ["O", 0.1491, 0.4361, 0.3087], ["O", 0.7671, 0.25, 0.8939], ["In", 0.5574, 0.5622, 0.1591], ["O", 0.7718, 0.4186, 0.7598], ["B", 0.3809, 0.2229, 0.3382], ["In", 0.5382, 0.7337, 0.5699], ["O", 0.2671, 0.7947, 0.7887], ["B", 0.9028, 0.4591, 0.1701], ["In", 0.0516, 0.5858, 0.3029], ["O", 0.5693, 0.416, 0.5727], ["In", 0.0649, 0.0699, 0.8454], ["In", 0.8078, 0.5648, 0.9893], ["O", 0.0313, 0.9278, 0.1618], ["O", 0.6249, 0.9975, 0.8038], ["In", 0.7727, 0.0027, 0.7042], ["In", 0.4599, 0.8539, 0.0385], ["In", 0.0462, 0.3195, 0.3893], ["O", 0.3317, 0.2862, 0.0849], ["O", 0.9957, 0.2111, 0.9408], ["In", 0.63, 0.3374, 0.959], ["O", 0.3694, 0.8141, 0.3793], ["B", 0.3318, 0.3542, 0.4659], ["O", 0.1294, 0.2174, 0.5049], ["In", 0.3203, 0.7145, 0.2371], ["O", 0.3588, 0.2428, 0.4534], ["O", 0.8015, 0.8862, 0.2894], ["N", 0.9507, 0.5696, 0.1519], ["O", 0.6128, 0.1634, 0.4761], ["In", 0.0264, 0.2336, 0.1249], ["O", 0.5936, 0.0921, 0.9719], ["In", 0.7366, 0.9115, 0.4479], ["O", 0.5557, 0.1573, 0.6575], ["B", 0.2974, 0.0112, 0.8874], ["O", 0.5466, 0.956, 0.1724], ["O", 0.2683, 0.3984, 0.551], ["O", 0.4876, 0.2272, 0.2999], ["B", 0.7104, 0.1711, 0.4142], ["O", 0.6369, 0.9898, 0.5766], ["B", 0.3027, 0.9057, 0.3922], ["N", 0.2926, 0.815, 0.0972], ["In", 0.4818, 0.1286, 0.8172], ["B", 0.9688, 0.8686, 0.0854], ["O", 0.5838, 0.7308, 0.1106], ["O", 0.8038, 0.5086, 0.533], ["In", 0.9142, 0.0273, 0.2774], ["O", 0.603, 0.595, 0.6851], ["N", 0.8875, 0.997, 0.8462], ["O", 0.4411, 0.4785, 0.7237], ["O", 0.1765, 0.6624, 0.6035], ["N", 0.4357, 0.7198, 0.8842], ["O", 0.403, 0.966, 0.9099], ["N", 0.6521, 0.4966, 0.291], ["O", 0.9811, 0.0709, 0.6225], ["O", 0.4228, 0.7977, 0.6799], ["O", 0.0084, 0.7992, 0.0005], ["In", 0.106, 0.5753, 0.7559], ["In", 0.8422, 0.8342, 0.9027], ["N", 0.8642, 0.147, 0.1458], ["In", 0.3432, 0.584, 0.9653], ["In", 0.1809, 0.7972, 0.95], ["In", 0.2853, 0.4121, 0.2026], ["O", 0.853, 0.8818, 0.0759], ["O", 0.8024, 0.1701, 0.6438], ["O", 0.4491, 0.5822, 0.5501], ["In", 0.916, 0.3384, 0.8354], ["In", 0.5938, 0.6571, 0.862], ["O", 0.2767, 0.9506, 0.499], ["O", 0.928, 0.38, 0.2512], ["O", 0.6603, 0.8974, 0.9718], ["O", 0.9554, 0.6438, 0.6941], ["O", 0.1271, 0.4047, 0.7842], ["O", 0.9455, 0.4997, 0.8984], ["O", 0.6139, 0.2784, 0.12], ["O", 0.063, 0.8828, 0.6097], ["In", 0.2816, 0.5683, 0.4914], ["B", 0.9192, 0.1671, 0.6467], ["In", 0.7674, 0.2862, 0.2041], ["O", 0.2866, 0.2158, 0.2712], ["N", 0.189, 0.9752, 0.9332], ["In", 0.2222, 0.3079, 0.9319], ["N", 0.5256, 0.3117, 0.8203], ["B", 0.9122, 0.5174, 0.4905], ["O", 0.3631, 0.4207, 0.8938], ["B", 0.9776, 0.9654, 0.5576], ["B", 0.5131, 0.5105, 0.6309], ["In", 0.7901, 0.5788, 0.6999], ["B", 0.6271, 0.9936, 0.9187], ["N", 0.2135, 0.181, 0.8011], ["N", 0.7675, 0.681, 0.8594], ["O", 0.0028, 0.9775, 0.4387], ["O", 0.6251, 0.5177, 0.9881], ["O", 0.0387, 0.1661, 0.3005], ["B", 0.2912, 0.1859, 0.1414], ["N", 0.1751, 0.6212, 0.9168], ["In", 0.1516, 0.0737, 0.4142], ["O", 0.7798, 0.0839, 0.3963], ["In", 0.5267, 0.1269, 0.1434], ["In", 0.9855, 0.7377, 0.5505], ["In", 0.2361, 0.8348, 0.6214]]}, "structure_after_r2scan": {"lattice_angstrom": [[11.731, 0.133, -0.384], [0.133, 11.876, -0.145], [-0.384, -0.145, 11.84]], "sites_fractional": [["B", 0.3754, 0.7653, 0.7866], ["O", 0.7338, 0.2747, 0.3857], ["O", 0.8259, 0.4183, 0.092], ["O", 0.9689, 0.2585, 0.6952], ["In", 0.0654, 0.5408, 0.0201], ["N", 0.668, 0.7485, 0.4696], ["O", 0.1276, 0.3834, 0.0769], ["B", 0.4411, 0.405, 0.8043], ["In", 0.1533, 0.2874, 0.6643], ["In", 0.7391, 0.6073, 0.3938], ["In", 0.6477, 0.2981, 0.6898], ["O", 0.3679, 0.0931, 0.1224], ["O", 0.8659, 0.9093, 0.5647], ["B", 0.5895, 0.0945, 0.5632], ["N", 0.299, 0.1022, 0.8147], ["In", 0.5711, 0.3765, 0.3982], ["O", 0.1813, 0.1549, 0.099], ["N", 0.9297, 0.6226, 0.4271], ["O", 0.3828, 0.414, 0.3911], ["O", 0.2639, 0.9722, 0.3159], ["N", 0.376, 0.559, 0.1511], ["In", 0.8179, 0.1093, 0.9793], ["O", 0.2076, 0.676, 0.3563], ["In", 0.2228, 0.9811, 0.1293], ["O", 0.0135, 0.4458, 0.5177], ["In", 0.7062, 0.8535, 0.1513], ["O", 0.1617, 0.4563, 0.3291], ["O", 0.7531, 0.245, 0.8841], ["In", 0.5614, 0.553, 0.1563], ["O", 0.7594, 0.4184, 0.758], ["B", 0.3884, 0.22, 0.3341], ["In", 0.5189, 0.739, 0.5481], ["O", 0.2592, 0.7877, 0.7858], ["B", 0.9063, 0.4634, 0.1712], ["In", 0.0506, 0.6063, 0.3027], ["O", 0.5653, 0.4157, 0.5736], ["In", 0.0567, 0.0696, 0.8453], ["In", 0.8036, 0.5683, 0.9949], ["O", 0.0377, 0.9433, 0.1624], ["O", 0.6171, 0.9862, 0.7984], ["In", 0.764, 0.9968, 0.6984], ["In", 0.4666, 0.8475, 0.0394], ["In", 0.0588, 0.33, 0.3901], ["O", 0.3354, 0.2893, 0.0797], ["O", 0.984, 0.2064, 0.9432], ["In", 0.6228, 0.3365, 0.9576], ["O", 0.3902, 0.8191, 0.3952], ["B", 0.3414, 0.3407, 0.4714], ["O", 0.1261, 0.2178, 0.509], ["In", 0.3288, 0.7181, 0.2431], ["O", 0.3642, 0.2281, 0.4498], ["O", 0.8209, 0.8767, 0.2887], ["N", 0.9485, 0.5745, 0.149], ["O", 0.6161, 0.1701, 0.4831], ["In", 0.0246, 0.2319, 0.1241], ["O", 0.6116, 0.0806, 0.9732], ["In", 0.7277, 0.9044, 0.4314], ["O", 0.542, 0.1476, 0.6509], ["B", 0.2957, 0.0092, 0.8901], ["O", 0.5626, 0.9537, 0.1744], ["O", 0.2785, 0.3856, 0.5544], ["O", 0.4957, 0.2219, 0.3005], ["B", 0.7086, 0.1689, 0.4169], ["O", 0.6274, 0.9847, 0.5617], ["B", 0.3166, 0.91, 0.4035], ["N", 0.3006, 0.8181, 0.1019], ["In", 0.476, 0.1214, 0.8093], ["B", 0.9722, 0.8824, 0.0852], ["O", 0.5915, 0.7218, 0.1235], ["O", 0.8168, 0.5073, 0.5368], ["In", 0.9103, 0.0359, 0.2772], ["O", 0.6043, 0.6026, 0.6708], ["N", 0.8801, 0.9942, 0.8453], ["O", 0.4538, 0.4903, 0.7301], ["O", 0.169, 0.6551, 0.5959], ["N", 0.4342, 0.7165, 0.8868], ["O", 0.4037, 0.9626, 0.9119], ["N", 0.6623, 0.478, 0.288], ["O", 0.9797, 0.0726, 0.6293], ["O", 0.4176, 0.7916, 0.6826], ["O", 0.0105, 0.804, 0.0069], ["In", 0.1121, 0.58, 0.7502], ["In", 0.8493, 0.8281, 0.8948], ["N", 0.8567, 0.1595, 0.15], ["In", 0.3464, 0.585, 0.9682], ["In", 0.1823, 0.7987, 0.9501], ["In", 0.2833, 0.4149, 0.2042], ["O", 0.8544, 0.9021, 0.0682], ["O", 0.7944, 0.1649, 0.6454], ["O", 0.4382, 0.5825, 0.5459], ["In", 0.9018, 0.3348, 0.8407], ["In", 0.5887, 0.6516, 0.8474], ["O", 0.2792, 0.9485, 0.5076], ["O", 0.9312, 0.3962, 0.2632], ["O", 0.6435, 0.8774, 0.9655], ["O", 0.9528, 0.6594, 0.7049], ["O", 0.1305, 0.4109, 0.7864], ["O", 0.9364, 0.4962, 0.9003], ["O", 0.61, 0.2789, 0.1172], ["O", 0.0636, 0.8864, 0.6075], ["In", 0.2668, 0.5525, 0.4819], ["B", 0.9121, 0.1677, 0.65], ["In", 0.763, 0.3056, 0.2166], ["O", 0.2918, 0.2255, 0.2616], ["N", 0.1887, 0.9741, 0.9327], ["In", 0.2223, 0.3132, 0.932], ["N", 0.5146, 0.305, 0.8124], ["B", 0.9249, 0.5185, 0.4975], ["O", 0.362, 0.4254, 0.886], ["B", 0.978, 0.9704, 0.5561], ["B", 0.5144, 0.517, 0.6281], ["In", 0.7936, 0.5751, 0.7035], ["B", 0.6233, 0.9779, 0.9141], ["N", 0.2043, 0.1792, 0.8041], ["N", 0.7644, 0.6786, 0.859], ["O", 0.0025, 0.9902, 0.4398], ["O", 0.6205, 0.5163, 0.9836], ["O", 0.0484, 0.1724, 0.299], ["B", 0.2963, 0.1906, 0.1351], ["N", 0.1725, 0.6231, 0.9207], ["In", 0.1567, 0.0741, 0.4188], ["O", 0.7622, 0.0742, 0.3831], ["In", 0.5388, 0.1225, 0.1428], ["In", 0.971, 0.7441, 0.5572], ["In", 0.2336, 0.8246, 0.6149]]}, "notes_on_the_results": {"known_limit": "Against 12 measured cases on GaN and SiC, ten of this method's conduction edges were within about 0.8 eV, as often high as low. MgO's was about 3 eV too low, and that of an oxide of Al and Ti 1.5 eV too high. So a change in the barrier for electrons between insulators was no better than predicting none. "}, "run_times": ["r²SCAN and HSE06 on the channel's crystal in our DFT code (8 atoms): 8 s on 16 vCPUs (Intel Xeon).", "melt, quench and vibrations of the glass with PET-MAD, 6 runs (125 atoms): 2,377 to 2,648 s each on 4 vCPUs (AMD EPYC).", "r²SCAN relaxation of the glass in our DFT code, 6 runs (125 atoms): 367 to 990 s each on 16 vCPUs (AMD EPYC, Intel Xeon).", "levels of the glass in our DFT code, once with HSE06 and twice with dielectric-dependent PBE0, 5 runs (125 atoms): 336 to 1,055 s each on 16 vCPUs (AMD EPYC, Intel Xeon).", "melt and quench of the insulator on the channel with PET-MAD, 10 runs (297 atoms): 1,058 to 1,711 s each on 16 vCPUs (AMD EPYC, Intel Xeon).", "r²SCAN relaxation of the stack in our DFT code, 10 runs (393 atoms): 274 to 633 s each on 16 vCPUs (AMD EPYC, Intel Xeon)."]}